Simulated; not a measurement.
{"formula": "PbFeO(BO3)", "space_group": "Pnma", "property": "the elastic constants, and the bulk, shear and Young's moduli", "method": {"name": "small strains, starting from the crystal as relaxed in AM05", "program": "VASP 6.6.1", "run_in": "AM05", "as_run": ["VASP strained the relaxed crystal, in AM05."], "in_general": "The cell is strained slightly along each independent direction, its atoms are relaxed, and the elastic constants are read from the stresses, in the ground state's own method and magnetic order. The moduli are Hill's means for a dense polycrystal at 0 K. They say how a perfect crystal gives at first, and nothing of when it yields or breaks. Our DFT code, VASP or ABINIT gives the forces and stresses, and our own scripts fit the constants to them. Outside our DFT code they also relax the atoms, and they correct VASP's stress for its cutoff."}, "notes": ["VASP strained the relaxed crystal, in AM05."], "structure": {"cell": {"a": 6.877, "b": 5.929, "c": 8.57}, "sites": [["Pb", "4c", 0.0529, 0.25, 0.35], ["Fe", "4a", 0, 0, 0], ["B", "4c", 0.2832, 0.25, 0.765], ["O", "4c", 0.1958, 0.25, 0.9095], ["O", "4c", 0.395, 0.25, 0.3949], ["O", "8d", 0.1704, 0.5476, 0.1923]], "relaxed_in": "AM05", "starting_structure": "a measured one from the Crystallography Open Database"}, "values": {"bulk_modulus_in_GPa": null, "shear_modulus_in_GPa": null, "Young's_modulus_in_GPa": null}, "notes_on_the_results": {"notes": ["Stiffness: no result. A strained cell's calculation didn't finish."]}, "run_times": {"this_calculation": ["The learned potential PET-OMat, finite-difference Hessian to precondition DFT's relaxation, 4 runs (28 atoms): 13 to 14 s each on 4 vCPUs (AMD EPYC), summing to 55 s.", "VASP, AM05 relaxation in a fixed cell for the elastic constants, 3 runs (28 atoms, 630 k-points, spin-polarised): from 2.9 h (4 steps) to 5.8 h (5 steps) on 32 vCPUs (AMD EPYC), summing to 13 h.", "VASP, AM05 relaxation in a fixed cell for the elastic constants, unfinished (28 atoms, 630 k-points, spin-polarised): 10 h on 32 vCPUs (AMD EPYC).", "Together these used 736 vCPU-hours."]}}